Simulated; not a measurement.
{"formula": "LiFeGe2O6", "space_group": "C2/c", "property": "phonon spectrum", "method": {"name": "harmonic phonons by finite displacements in r²SCAN+U", "program": "Our DFT code for the forces and phonopy 4.13 for the interpolation, with our own scripts for the force constants and sums", "known_error": "In our tests of r²SCAN, 11 of 136 crystals with a measured structure had an imaginary mode, and in 7 crystals whose lowest mode was at 20i to 73i cm⁻¹, VASP's lay within 9 cm⁻¹ of it."}, "notes": ["The force constants are from frozen waves at 6 distinct wavevectors, on a superlattice that is at least 11 Å across.", "The LO–TO splitting is from Born charges and ε∞ found by perturbation theory in our DFT code with PBEsol+U, on the crystal as relaxed in PBEsol+U, with a U of 3.5 eV on Fe, so the longitudinal modes and the highest frequency are less sure than the rest.", "The optical frequencies at Γ are without the shift of the longitudinal modes.", "The zone's boundary is listed only where a wave doubles the cell.", "The dispersion's lines are in the reciprocal axes of the conventional cell, and run from Γ up to the wave that doubles the primitive cell. A point with * is interpolated, which is least sure for the lowest branches, and can make a real mode imaginary. At ζ = 0 the longitudinal modes have their shift for that direction.", "A negative frequency is an imaginary one.", "Wavevectors q are in the reciprocal axes of the conventional cell.", "The remaining notes are on the crystal's structure and ground state.", "In our tests on oxides, the gap in r²SCAN with a U missed measured ones by 0.5 eV on average, and was about as often too wide as too narrow.", "r²SCAN+U can choose the wrong magnetic order, or give one to a crystal that really has none."], "caution": "Some of these results are doubtful; see the notes after them.", "structure": {"cell": {"a": 10.215, "b": 8.601, "c": 5.544, "beta": 110.65}, "sites": [["Li", "4e", 0, 0.2249, 0.25], ["Fe", "4e", 0, 0.5951, 0.25], ["Ge", "8f", 0.2131, 0.093, 0.7458], ["O", "8f", 0.1033, 0.4084, 0.1463], ["O", "8f", 0.1413, 0.0296, 0.4217], ["O", "8f", 0.1439, 0.2773, 0.714]], "relaxed_in": "r²SCAN+U (U = 2.5 eV on Fe)", "starting_structure": "a calculated one from the Materials Project"}, "values": {"has_imaginary_modes": true, "most_imaginary_frequency_cm-1": -85, "most_imaginary_at": "q = (1, 0, 0)", "highest_frequency_cm-1": 945, "optical_frequencies_at_gamma_cm-1": [-50, -22, 90, 131, 132, 143, 144, 162, 175, 181, 184, 187, 200, 200, 207, 231, 236, 249, 260, 263, 264, 279, 281, 285, 286, 312, 316, 329, 329, 347, 353, 361, 388, 389, 395, 395, 425, 442, 454, 459, 468, 510, 527, 544, 552, 699, 724, 733, 764, 798, 802, 809, 843, 867, 894, 907, 912], "highest_longitudinal_frequency_at_gamma_cm-1": 938, "frequencies_at_zone_boundary_cm-1": {"q = (1, 0, 0)": [-85, 65, 84, 87, 87, 97, 100, 130, 146, 147, 170, 178, 184, 192, 202, 218, 220, 227, 235, 247, 247, 248, 275, 279, 280, 291, 298, 302, 304, 314, 322, 330, 334, 341, 356, 360, 378, 408, 417, 426, 430, 456, 457, 493, 516, 518, 557, 563, 723, 728, 737, 798, 799, 809, 816, 844, 875, 909, 915, 945], "q = (1/2, 1/2, 1/2)": [-46, 27, 66, 94, 95, 119, 120, 135, 155, 160, 184, 187, 200, 201, 208, 212, 215, 217, 222, 223, 231, 254, 258, 266, 269, 279, 288, 302, 314, 315, 326, 334, 344, 344, 366, 373, 392, 402, 414, 428, 446, 458, 474, 493, 511, 522, 553, 554, 712, 715, 755, 757, 806, 808, 844, 853, 897, 897, 903, 925], "q = (1, 0, 1/2)": [-31, -31, 100, 100, 121, 121, 137, 137, 161, 161, 180, 180, 190, 190, 209, 209, 214, 214, 227, 227, 237, 237, 264, 264, 276, 276, 307, 307, 314, 314, 341, 341, 350, 350, 363, 363, 388, 388, 415, 415, 456, 456, 468, 468, 512, 512, 560, 560, 718, 718, 758, 758, 807, 807, 848, 848, 904, 904, 916, 916], "q = (1/2, 1/2, 0)": [29, 32, 61, 74, 76, 86, 114, 138, 139, 144, 148, 169, 172, 184, 198, 214, 218, 228, 240, 242, 250, 252, 268, 275, 279, 285, 289, 299, 305, 319, 323, 323, 331, 353, 364, 371, 383, 401, 429, 439, 445, 448, 453, 492, 513, 525, 551, 559, 723, 733, 740, 770, 798, 801, 811, 859, 893, 908, 915, 930], "q = (0, 0, 1/2)": [47, 47, 97, 97, 112, 112, 118, 118, 139, 139, 160, 160, 200, 200, 205, 205, 218, 218, 232, 232, 235, 235, 263, 263, 266, 266, 300, 300, 306, 306, 329, 329, 371, 371, 376, 376, 388, 388, 420, 420, 456, 456, 483, 483, 521, 521, 549, 549, 712, 712, 752, 752, 808, 808, 849, 849, 896, 896, 908, 908]}, "dispersion_cm-1": {"(ζ, 0, 0)": {"ζ = 0": [-50, 0, 0, 0, 76, 90, 131, 135, 143, 144, 162, 175, 181, 187, 199, 200, 202, 207, 231, 236, 253, 260, 263, 264, 279, 281, 286, 287, 316, 318, 329, 329, 353, 359, 361, 389, 395, 395, 408, 425, 442, 459, 468, 470, 523, 527, 544, 552, 724, 733, 764, 782, 802, 804, 809, 843, 894, 903, 907, 912], "ζ = 1/2*": [-62, 48, 52, 70, 87, 103, 116, 122, 136, 140, 162, 166, 183, 196, 202, 214, 219, 220, 224, 240, 246, 257, 274, 275, 277, 284, 286, 295, 312, 316, 322, 335, 341, 347, 368, 369, 380, 407, 419, 427, 437, 455, 460, 483, 520, 521, 551, 557, 723, 731, 750, 793, 800, 807, 809, 847, 878, 908, 913, 930], "ζ = 1": [-85, 65, 84, 87, 87, 97, 100, 130, 146, 147, 170, 178, 184, 192, 202, 218, 220, 227, 235, 247, 247, 248, 275, 279, 280, 291, 298, 302, 304, 314, 322, 330, 334, 341, 356, 360, 378, 408, 417, 426, 430, 456, 457, 493, 516, 518, 557, 563, 723, 728, 737, 798, 799, 809, 816, 844, 875, 909, 915, 945]}, "(0, ζ, 0)": {"ζ = 0": [-50, -22, 0, 0, 0, 90, 131, 132, 143, 156, 162, 175, 181, 184, 187, 200, 200, 207, 231, 242, 249, 260, 264, 265, 279, 281, 285, 288, 312, 316, 329, 347, 349, 353, 375, 388, 395, 395, 421, 425, 442, 454, 459, 510, 515, 527, 551, 552, 699, 724, 733, 764, 798, 802, 809, 867, 894, 905, 912, 938], "ζ = 1/2*": [-50, 50, 64, 74, 82, 94, 116, 135, 140, 142, 152, 164, 179, 190, 192, 207, 210, 230, 234, 248, 252, 256, 266, 270, 279, 285, 296, 296, 304, 317, 326, 338, 339, 344, 358, 368, 382, 400, 432, 440, 446, 447, 447, 502, 509, 528, 553, 562, 711, 724, 735, 781, 797, 801, 813, 870, 873, 910, 913, 942], "ζ = 1": [-85, 65, 84, 87, 87, 97, 100, 130, 146, 147, 170, 178, 184, 192, 202, 218, 220, 227, 235, 247, 247, 248, 275, 279, 280, 291, 298, 302, 304, 314, 322, 330, 334, 341, 356, 360, 378, 408, 417, 426, 430, 456, 457, 493, 516, 518, 557, 563, 723, 728, 737, 798, 799, 809, 816, 844, 875, 909, 915, 945]}, "(0, 0, ζ)": {"ζ = 0": [-50, 0, 0, 0, 90, 122, 131, 143, 144, 155, 162, 175, 181, 184, 187, 200, 200, 207, 231, 236, 258, 260, 263, 264, 279, 281, 286, 296, 315, 316, 329, 329, 353, 361, 370, 389, 395, 395, 425, 441, 442, 459, 468, 471, 522, 527, 544, 552, 707, 724, 733, 764, 802, 809, 843, 854, 882, 894, 907, 912], "ζ = 1/4*": [-43, 52, 59, 83, 108, 109, 130, 145, 146, 158, 158, 165, 180, 187, 197, 203, 205, 209, 219, 229, 234, 257, 265, 268, 277, 277, 295, 295, 305, 324, 328, 332, 363, 363, 371, 377, 392, 397, 419, 431, 457, 461, 465, 476, 520, 527, 547, 551, 708, 719, 740, 762, 805, 808, 845, 854, 882, 900, 906, 910], "ζ = 1/2": [47, 47, 97, 97, 112, 112, 118, 118, 139, 139, 160, 160, 200, 200, 205, 205, 218, 218, 232, 232, 235, 235, 263, 263, 266, 266, 300, 300, 306, 306, 329, 329, 371, 371, 376, 376, 388, 388, 420, 420, 456, 456, 483, 483, 521, 521, 549, 549, 712, 712, 752, 752, 808, 808, 849, 849, 896, 896, 908, 908]}}, "density_of_states": {"bin_width_cm-1": 50, "percent_of_modes": [1, 5, 7, 9, 11, 10, 9, 7, 6, 5, 4, 3, 0, 0, 5, 2, 5, 3, 5], "percent_imaginary": 2.0}, "mean_frequency_cm-1": null, "zero_point_energy_meV_per_atom": null, "vibrational_entropy_J_per_K_mol_atoms": null, "isochoric_heat_capacity_J_per_K_mol_atoms": null}, "ground_state": {"method": "r²SCAN+U", "program": "our DFT code", "energy_above_hull_meV_per_atom": 16, "magnetic_order": "antiferromagnetic"}, "notes_on_the_results": {"notes": ["There are imaginary modes at 4 of the 6 wavevectors that were calculated. The lowest calculated mode is 85i cm⁻¹ at the zone-boundary point q = (1, 0, 0). It has 63% of its kinetic energy on O, 20% on Li and 16% on Ge. Li moves furthest. So the crystal would distort at 0 K, unless zero-point motion prevents it. Heat can make such a structure stable, which harmonic phonons can't show.", "The sums over the modes don't count as values, since they need every mode to be real. With every imaginary mode, which is 2.0% of all, taken as a real one of the same size, the sums over the zone give a mean frequency of 390 cm⁻¹, a zero-point energy of 72.6 meV per atom, and at 298 K an entropy of 19.2 and a heat capacity of 18.3 J/(K·mol of atoms). The lowest gap in the spectrum runs from 531 to 544 cm⁻¹.", "The forces are those of its calculated antiferromagnetic order at 0 K.", "The remaining notes are on the crystal's structure and ground state.", "Another structure of this formula, a measured one (COD 9013617) in space group P2_1/c, lies 9 meV per atom below the crystal."]}, "run_times": {"this_property": ["Our DFT code, r²SCAN+U single point, 141 runs (spin-polarised): from 17 s (40 atoms, 32 k-points) to 53 s (80 atoms, 16 k-points) on 16 vCPUs (AMD EPYC), summing to 80 min.", "Our DFT code, PBEsol+U single point, 2 runs (40 atoms, spin-polarised): 11 s (24 k-points) and 25 s (90 k-points) on 16 vCPUs (AMD EPYC).", "Our DFT code, PBEsol+U relaxation (40 atoms, 24 k-points, spin-polarised, 7 steps): 25 s on 16 vCPUs (AMD EPYC).", "Our DFT code, PBEsol+U single point with band energies, 3 runs (40 atoms, 90 k-points, spin-polarised): from 23 s (bands at 8 k-points) to 89 s (bands at 81 k-points) on 16 vCPUs (AMD EPYC), summing to 2.4 min.", "Our DFT code, PBEsol+U DFPT permittivity and Born charges with their ground state (40 atoms, 36 k-points, further k-points of its own for the field's response, spin-polarised): 1.9 min on 16 vCPUs (AMD EPYC).", "phonopy, phonon spectrum and thermal properties from given force constants (20 atoms): 20 s on 4 vCPUs (Intel Xeon).", "phonopy, phonon density of states from given force constants (20 atoms): 6 s on 4 vCPUs (Intel Xeon).", "phonopy, phonon dispersion from given force constants (20 atoms): 1 s on 4 vCPUs (Intel Xeon).", "Together these used 23 vCPU-hours."]}}